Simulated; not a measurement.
{"formula": "HfFe2Si2", "space_group": "Pbcm", "property": "shifts of the vibrations at Γ with pressure", "method": {"name": "harmonic modes at Γ, from force constants by displacements in r²SCAN, in cells with 2% less and more volume, with the shape and atoms relaxed, in the same magnetic order", "program": "The DFT code, with our own scripts for the modes and their slopes", "known_error": "In our only test on a metal, Sb, the slope was nearly twice the measured one, while in 14 insulators without moments, half of 62 measured slopes, all under 10 cm⁻¹ per GPa, were met within 0.4."}, "notes": ["A Grüneisen parameter is −d ln ν/d ln V, and a slope is that times the frequency over the bulk modulus, both at zero pressure and 0 K.", "In our tests, two codes' Grüneisen parameters differed by up to 0.15 for lines above 170 cm⁻¹, and mostly by up to 0.4 for those from 90 to 150, and none under 90 was compared. For a line near 90 cm⁻¹ that pressure softens fast, they were −5.9 and −4.4.", "In our tests on 20 non-magnetic metals in r²SCAN, 1.5 times the k-points along each axis changed the highest line's Grüneisen parameter by 3% or less in 18, and by 10 and 14% in the other two.", "The k-points can move a metal's low modes far: in our tests a denser mesh raised one by half in one metal, and made a large imaginary one real in another.", "The values leave out spin–orbit coupling.", "The remaining notes are on the crystal's structure and ground state.", "r²SCAN can give a metal moments that are too large, or that the real one lacks, and can choose the wrong order."], "caution": "Some of these results are doubtful; see the notes after them.", "structure": {"cell": {"a": 7.42, "b": 7.1, "c": 4.992}, "sites": [["Hf", "4d", 0.2476, 0.1005, 0.25], ["Fe", "4c", 0.6135, 0.25, 0], ["Fe", "4d", 0.1103, 0.4865, 0.25], ["Si", "4c", 0.9425, 0.25, 0], ["Si", "4d", 0.4162, 0.4501, 0.25]], "relaxed_in": "r²SCAN", "starting_structure": "a calculated one from the Materials Project"}, "values": {"highest_mode_slope_cm-1_per_GPa": 4.1, "highest_mode_gruneisen_parameter": 1.4, "least_gruneisen_parameter_of_modes_from_50_cm-1": 0.94, "modes": [{"frequency_cm-1": 93, "symmetry": "B2g", "allowed_in": "Raman", "gruneisen_parameter": 1.3, "slope_cm-1_per_GPa": 0.7, "kinetic_energy_and_motion": "Hf 83%"}, {"frequency_cm-1": 100, "symmetry": "B1g", "allowed_in": "Raman", "gruneisen_parameter": 1.5, "slope_cm-1_per_GPa": 0.9, "kinetic_energy_and_motion": "Hf 96%"}, {"frequency_cm-1": 105, "symmetry": "B3g", "allowed_in": "Raman", "gruneisen_parameter": 1.1, "slope_cm-1_per_GPa": 0.7, "kinetic_energy_and_motion": "Hf 79%"}, {"frequency_cm-1": 110, "symmetry": "Ag", "allowed_in": "Raman", "gruneisen_parameter": 1.6, "slope_cm-1_per_GPa": 1.0, "kinetic_energy_and_motion": "Hf 96%"}, {"frequency_cm-1": 113, "symmetry": "B2u", "allowed_in": "infrared", "gruneisen_parameter": 1.6, "slope_cm-1_per_GPa": 1.0, "kinetic_energy_and_motion": "Hf 70%, Fe 21%"}, {"frequency_cm-1": 114, "symmetry": "B3u", "allowed_in": "infrared", "gruneisen_parameter": 1.6, "slope_cm-1_per_GPa": 1.1, "kinetic_energy_and_motion": "Hf 93%"}, {"frequency_cm-1": 118, "symmetry": "Au", "allowed_in": "neither Raman nor infrared", "gruneisen_parameter": 1.3, "slope_cm-1_per_GPa": 0.9, "kinetic_energy_and_motion": "Hf 87%"}, {"frequency_cm-1": 130, "symmetry": "B2u", "allowed_in": "infrared", "gruneisen_parameter": 1.6, "slope_cm-1_per_GPa": 1.3, "kinetic_energy_and_motion": "Fe 57%, Hf 29%"}, {"frequency_cm-1": 133, "symmetry": "Ag", "allowed_in": "Raman", "gruneisen_parameter": 1.4, "slope_cm-1_per_GPa": 1.1, "kinetic_energy_and_motion": "Hf 88%"}, {"frequency_cm-1": 137, "symmetry": "B1u", "allowed_in": "infrared", "gruneisen_parameter": 1.1, "slope_cm-1_per_GPa": 0.9, "kinetic_energy_and_motion": "Fe 70%, Si 29%"}, {"frequency_cm-1": 138, "symmetry": "B1g", "allowed_in": "Raman", "gruneisen_parameter": 1.6, "slope_cm-1_per_GPa": 1.3, "kinetic_energy_and_motion": "Hf 92%"}, {"frequency_cm-1": 145, "symmetry": "B2u", "allowed_in": "infrared", "gruneisen_parameter": 1.1, "slope_cm-1_per_GPa": 1.0, "kinetic_energy_and_motion": "Fe 43%, Hf 37%, Si 20%"}, {"frequency_cm-1": 145, "symmetry": "B2g", "allowed_in": "Raman", "gruneisen_parameter": 1.3, "slope_cm-1_per_GPa": 1.1, "kinetic_energy_and_motion": "Fe 96%"}, {"frequency_cm-1": 160, "symmetry": "B1u", "allowed_in": "infrared", "gruneisen_parameter": 1.7, "slope_cm-1_per_GPa": 1.6, "kinetic_energy_and_motion": "Fe 45%, Hf 41%"}, {"frequency_cm-1": 170, "symmetry": "Ag", "allowed_in": "Raman", "gruneisen_parameter": 1.17, "slope_cm-1_per_GPa": 1.2, "kinetic_energy_and_motion": "Fe 83%"}, {"frequency_cm-1": 172, "symmetry": "B3u", "allowed_in": "infrared", "gruneisen_parameter": 1.93, "slope_cm-1_per_GPa": 1.9, "kinetic_energy_and_motion": "Fe 51%, Hf 44%"}, {"frequency_cm-1": 181, "symmetry": "B2g", "allowed_in": "Raman", "gruneisen_parameter": 1.18, "slope_cm-1_per_GPa": 1.2, "kinetic_energy_and_motion": "Fe 66%, Si 29%"}, {"frequency_cm-1": 185, "symmetry": "B1g", "allowed_in": "Raman", "gruneisen_parameter": 1.54, "slope_cm-1_per_GPa": 1.7, "kinetic_energy_and_motion": "Fe 80%"}, {"frequency_cm-1": 191, "symmetry": "Au", "allowed_in": "neither Raman nor infrared", "gruneisen_parameter": 1.29, "slope_cm-1_per_GPa": 1.4, "kinetic_energy_and_motion": "Fe 79%, Si 20%"}, {"frequency_cm-1": 205, "symmetry": "B2g", "allowed_in": "Raman", "gruneisen_parameter": 2.24, "slope_cm-1_per_GPa": 2.7, "kinetic_energy_and_motion": "Si 80%, Fe 20%"}, {"frequency_cm-1": 208, "symmetry": "B1u", "allowed_in": "infrared", "gruneisen_parameter": 2.32, "slope_cm-1_per_GPa": 2.8, "kinetic_energy_and_motion": "Fe 54%, Si 46%; stretches Fe–Si"}, {"frequency_cm-1": 208, "symmetry": "B3g", "allowed_in": "Raman", "gruneisen_parameter": 1.1, "slope_cm-1_per_GPa": 1.3, "kinetic_energy_and_motion": "Fe 90%"}, {"frequency_cm-1": 210, "symmetry": "B1g", "allowed_in": "Raman", "gruneisen_parameter": 1.53, "slope_cm-1_per_GPa": 1.9, "kinetic_energy_and_motion": "Fe 94%"}, {"frequency_cm-1": 211, "symmetry": "Au", "allowed_in": "neither Raman nor infrared", "gruneisen_parameter": 1.45, "slope_cm-1_per_GPa": 1.8, "kinetic_energy_and_motion": "Fe 94%"}, {"frequency_cm-1": 220, "symmetry": "B1u", "allowed_in": "infrared", "gruneisen_parameter": 1.69, "slope_cm-1_per_GPa": 2.2, "kinetic_energy_and_motion": "Fe 78%, Si 20%"}, {"frequency_cm-1": 221, "symmetry": "B3g", "allowed_in": "Raman", "gruneisen_parameter": 1.72, "slope_cm-1_per_GPa": 2.2, "kinetic_energy_and_motion": "Fe 83%"}, {"frequency_cm-1": 221, "symmetry": "Ag", "allowed_in": "Raman", "gruneisen_parameter": 1.86, "slope_cm-1_per_GPa": 2.4, "kinetic_energy_and_motion": "Fe 94%"}, {"frequency_cm-1": 222, "symmetry": "B2g", "allowed_in": "Raman", "gruneisen_parameter": 1.15, "slope_cm-1_per_GPa": 1.5, "kinetic_energy_and_motion": "Fe 75%, Si 19%"}, {"frequency_cm-1": 224, "symmetry": "B2u", "allowed_in": "infrared", "gruneisen_parameter": 1.47, "slope_cm-1_per_GPa": 1.9, "kinetic_energy_and_motion": "Fe 82%"}, {"frequency_cm-1": 228, "symmetry": "B3u", "allowed_in": "infrared", "gruneisen_parameter": 0.94, "slope_cm-1_per_GPa": 1.2, "kinetic_energy_and_motion": "Fe 93%"}, {"frequency_cm-1": 237, "symmetry": "B1g", "allowed_in": "Raman", "gruneisen_parameter": 1.5, "slope_cm-1_per_GPa": 2.1, "kinetic_energy_and_motion": "Fe 89%"}, {"frequency_cm-1": 250, "symmetry": "Ag", "allowed_in": "Raman", "gruneisen_parameter": 1.46, "slope_cm-1_per_GPa": 2.1, "kinetic_energy_and_motion": "Fe 86%"}, {"frequency_cm-1": 262, "symmetry": "B1g", "allowed_in": "Raman", "gruneisen_parameter": 1.49, "slope_cm-1_per_GPa": 2.3, "kinetic_energy_and_motion": "Fe 90%"}, {"frequency_cm-1": 272, "symmetry": "B2u", "allowed_in": "infrared", "gruneisen_parameter": 2.29, "slope_cm-1_per_GPa": 3.6, "kinetic_energy_and_motion": "Fe 99%"}, {"frequency_cm-1": 275, "symmetry": "B3u", "allowed_in": "infrared", "gruneisen_parameter": 1.93, "slope_cm-1_per_GPa": 3.1, "kinetic_energy_and_motion": "Fe 97%"}, {"frequency_cm-1": 280, "symmetry": "B3g", "allowed_in": "Raman", "gruneisen_parameter": 2.01, "slope_cm-1_per_GPa": 3.3, "kinetic_energy_and_motion": "Si 91%"}, {"frequency_cm-1": 283, "symmetry": "Au", "allowed_in": "neither Raman nor infrared", "gruneisen_parameter": 1.79, "slope_cm-1_per_GPa": 3.0, "kinetic_energy_and_motion": "Si 91%; stretches Fe–Si"}, {"frequency_cm-1": 299, "symmetry": "B1u", "allowed_in": "infrared", "gruneisen_parameter": 1.59, "slope_cm-1_per_GPa": 2.8, "kinetic_energy_and_motion": "Si 83%; stretches Fe–Si"}, {"frequency_cm-1": 309, "symmetry": "B3g", "allowed_in": "Raman", "gruneisen_parameter": 2.03, "slope_cm-1_per_GPa": 3.7, "kinetic_energy_and_motion": "Si 77%, Fe 20%; stretches Fe–Si"}, {"frequency_cm-1": 313, "symmetry": "Au", "allowed_in": "neither Raman nor infrared", "gruneisen_parameter": 1.84, "slope_cm-1_per_GPa": 3.4, "kinetic_energy_and_motion": "Si 79%; stretches Fe–Si"}, {"frequency_cm-1": 321, "symmetry": "B2g", "allowed_in": "Raman", "gruneisen_parameter": 1.76, "slope_cm-1_per_GPa": 3.3, "kinetic_energy_and_motion": "Si 69%, Fe 27%; stretches Fe–Si"}, {"frequency_cm-1": 329, "symmetry": "B3u", "allowed_in": "infrared", "gruneisen_parameter": 2.08, "slope_cm-1_per_GPa": 4.0, "kinetic_energy_and_motion": "Si 92%; stretches Fe–Si"}, {"frequency_cm-1": 329, "symmetry": "Ag", "allowed_in": "Raman", "gruneisen_parameter": 1.62, "slope_cm-1_per_GPa": 3.1, "kinetic_energy_and_motion": "Si 87%; stretches Fe–Si"}, {"frequency_cm-1": 352, "symmetry": "Ag", "allowed_in": "Raman", "gruneisen_parameter": 1.66, "slope_cm-1_per_GPa": 3.4, "kinetic_energy_and_motion": "Si 88%; stretches Fe–Si"}, {"frequency_cm-1": 355, "symmetry": "B3u", "allowed_in": "infrared", "gruneisen_parameter": 1.02, "slope_cm-1_per_GPa": 2.1, "kinetic_energy_and_motion": "Si 95%; stretches Fe–Si"}, {"frequency_cm-1": 355, "symmetry": "B2u", "allowed_in": "infrared", "gruneisen_parameter": 1.57, "slope_cm-1_per_GPa": 3.2, "kinetic_energy_and_motion": "Si 82%, Fe 16%; stretches Fe–Si"}, {"frequency_cm-1": 360, "symmetry": "B1g", "allowed_in": "Raman", "gruneisen_parameter": 1.76, "slope_cm-1_per_GPa": 3.7, "kinetic_energy_and_motion": "Si 90%; stretches Fe–Si"}, {"frequency_cm-1": 362, "symmetry": "B1g", "allowed_in": "Raman", "gruneisen_parameter": 1.82, "slope_cm-1_per_GPa": 3.9, "kinetic_energy_and_motion": "Si 90%; stretches Fe–Si"}, {"frequency_cm-1": 364, "symmetry": "B2u", "allowed_in": "infrared", "gruneisen_parameter": 1.86, "slope_cm-1_per_GPa": 4.0, "kinetic_energy_and_motion": "Si 77%, Fe 23%; stretches Fe–Si"}, {"frequency_cm-1": 409, "symmetry": "B1u", "allowed_in": "infrared", "gruneisen_parameter": 1.08, "slope_cm-1_per_GPa": 2.6, "kinetic_energy_and_motion": "Si 92%; stretches Fe–Si"}, {"frequency_cm-1": 418, "symmetry": "B3u", "allowed_in": "infrared", "gruneisen_parameter": 1.35, "slope_cm-1_per_GPa": 3.3, "kinetic_energy_and_motion": "Si 85%; stretches Fe–Si"}, {"frequency_cm-1": 428, "symmetry": "B2g", "allowed_in": "Raman", "gruneisen_parameter": 1.18, "slope_cm-1_per_GPa": 3.0, "kinetic_energy_and_motion": "Si 90%; stretches Fe–Si"}, {"frequency_cm-1": 429, "symmetry": "Ag", "allowed_in": "Raman", "gruneisen_parameter": 1.36, "slope_cm-1_per_GPa": 3.4, "kinetic_energy_and_motion": "Si 87%; stretches Fe–Si"}, {"frequency_cm-1": 431, "symmetry": "B1g", "allowed_in": "Raman", "gruneisen_parameter": 1.43, "slope_cm-1_per_GPa": 3.6, "kinetic_energy_and_motion": "Si 84%, Fe 16%; stretches Fe–Si"}, {"frequency_cm-1": 431, "symmetry": "B2u", "allowed_in": "infrared", "gruneisen_parameter": 1.43, "slope_cm-1_per_GPa": 3.6, "kinetic_energy_and_motion": "Si 83%, Fe 16%; stretches Fe–Si"}, {"frequency_cm-1": 493, "symmetry": "B2u", "allowed_in": "infrared", "gruneisen_parameter": 1.45, "slope_cm-1_per_GPa": 4.2, "kinetic_energy_and_motion": "Si 89%; stretches Fe–Si"}, {"frequency_cm-1": 498, "symmetry": "B1g", "allowed_in": "Raman", "gruneisen_parameter": 1.4, "slope_cm-1_per_GPa": 4.1, "kinetic_energy_and_motion": "Si 92%; stretches Fe–Si"}], "bulk_modulus_GPa": 171, "percent_change_of_axes_for_1_percent_of_volume": {"a": 0.3, "b": 0.35, "c": 0.35}}, "ground_state": {"method": "r²SCAN", "program": "dft", "energy_above_hull_meV_per_atom": 0, "magnetic_order": "antiferromagnetic"}, "notes_on_the_results": {"notes": ["If it's really a metal, free electrons largely hide the infrared lines.", "A separate calculation of its harmonic spectrum, by frozen waves, found no imaginary mode at its own wavevectors."]}, "run_times": {"this_property": ["r²SCAN relaxation in a fixed cell, 6 runs (20 atoms, 350 k-points, spin-polarised): from 2.1 min (2 steps) to 3.2 min (4 steps) on 16 vCPUs (AMD EPYC), summing to 16 min.", "r²SCAN finite-difference Γ-point phonons with their ground state, 3 runs (20 atoms, 350 k-points, spin-polarised): 2.8 h each on 16 vCPUs (Intel Xeon), summing to 8.4 h.", "Together these used 139 vCPU-hours."]}}